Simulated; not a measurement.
{"formula": "ScTe", "space_group": "P6_3/mmc", "property": "shifts of the vibrations at Γ with pressure", "method": {"name": "harmonic modes at Γ, from force constants by perturbation theory in r²SCAN, in cells with 2% less and more volume, with the shape and atoms relaxed", "program": "The DFT code, with our own scripts for the modes and their slopes", "known_error": "In our only test on a metal, Sb, the slope was nearly twice the measured one, while in 14 insulators without moments, half of 62 measured slopes, all under 10 cm⁻¹ per GPa, were met within 0.4."}, "notes": ["A Grüneisen parameter is −d ln ν/d ln V, and a slope is that times the frequency over the bulk modulus, both at zero pressure and 0 K.", "In our tests, two codes' Grüneisen parameters differed by up to 0.15 for lines above 170 cm⁻¹, and mostly by up to 0.4 for those from 90 to 150, and none under 90 was compared. For a line near 90 cm⁻¹ that pressure softens fast, they were −5.9 and −4.4.", "The k-points can move a metal's low modes far: in our tests a denser mesh raised one by half in one metal, and made a large imaginary one real in another.", "The values leave out spin–orbit coupling.", "The remaining notes are on the crystal's structure and ground state.", "A real form can lie above another if it is made at high pressure or temperature. DFT can also misrank two forms, as r²SCAN puts rutile above anatase, and hcp Co above bcc."], "caution": "Some of these results are doubtful; see the notes after them.", "structure": {"cell": {"a": 4.132, "c": 13.735}, "sites": [["Sc", "4f", "1/3", "2/3", 0.6192], ["Te", "2a", 0, 0, 0], ["Te", "2c", "1/3", "2/3", 0.25]], "relaxed_in": "r²SCAN", "starting_structure": "a measured one from the Crystallography Open Database"}, "values": {"highest_mode_slope_cm-1_per_GPa": 6.7, "highest_mode_gruneisen_parameter": 2.09, "least_gruneisen_parameter_of_modes_from_50_cm-1": 1.4, "modes": [{"frequency_cm-1": 75, "symmetry": "E2u", "allowed_in": "neither Raman nor infrared", "gruneisen_parameter": 1.8, "slope_cm-1_per_GPa": 1.9, "kinetic_energy_and_motion": "Te 74%, Sc 26%"}, {"frequency_cm-1": 75, "symmetry": "E2g", "allowed_in": "Raman", "gruneisen_parameter": 1.8, "slope_cm-1_per_GPa": 1.9, "kinetic_energy_and_motion": "Te 82%, Sc 18%"}, {"frequency_cm-1": 93, "symmetry": "B1g", "allowed_in": "neither Raman nor infrared", "gruneisen_parameter": 1.4, "slope_cm-1_per_GPa": 1.9, "kinetic_energy_and_motion": "Te 77%, Sc 23%"}, {"frequency_cm-1": 97, "symmetry": "B2u", "allowed_in": "neither Raman nor infrared", "gruneisen_parameter": 1.5, "slope_cm-1_per_GPa": 2.1, "kinetic_energy_and_motion": "Te 80%, Sc 20%"}, {"frequency_cm-1": 118, "symmetry": "E1u", "allowed_in": "infrared", "gruneisen_parameter": 1.6, "slope_cm-1_per_GPa": 2.8, "kinetic_energy_and_motion": "Te 98%"}, {"frequency_cm-1": 139, "symmetry": "A2u", "allowed_in": "infrared", "gruneisen_parameter": 1.5, "slope_cm-1_per_GPa": 3.1, "kinetic_energy_and_motion": "Te 99%"}, {"frequency_cm-1": 174, "symmetry": "A1g", "allowed_in": "Raman", "gruneisen_parameter": 3.13, "slope_cm-1_per_GPa": 8.0, "kinetic_energy_and_motion": "Sc 100%; stretches Sc–Te"}, {"frequency_cm-1": 176, "symmetry": "E1g", "allowed_in": "Raman", "gruneisen_parameter": 2.1, "slope_cm-1_per_GPa": 5.4, "kinetic_energy_and_motion": "Sc 100%; stretches Sc–Te"}, {"frequency_cm-1": 181, "symmetry": "B1g", "allowed_in": "neither Raman nor infrared", "gruneisen_parameter": 2.48, "slope_cm-1_per_GPa": 6.6, "kinetic_energy_and_motion": "Sc 77%, Te 23%; stretches Sc–Te"}, {"frequency_cm-1": 184, "symmetry": "E2g", "allowed_in": "Raman", "gruneisen_parameter": 2.01, "slope_cm-1_per_GPa": 5.4, "kinetic_energy_and_motion": "Sc 82%, Te 18%; stretches Sc–Te"}, {"frequency_cm-1": 204, "symmetry": "A2u", "allowed_in": "infrared", "gruneisen_parameter": 2.2, "slope_cm-1_per_GPa": 6.6, "kinetic_energy_and_motion": "Sc 73%, Te 27%; stretches Sc–Te"}, {"frequency_cm-1": 215, "symmetry": "E1u", "allowed_in": "infrared", "gruneisen_parameter": 1.92, "slope_cm-1_per_GPa": 6.1, "kinetic_energy_and_motion": "Sc 72%, Te 28%; stretches Sc–Te"}, {"frequency_cm-1": 218, "symmetry": "E2u", "allowed_in": "neither Raman nor infrared", "gruneisen_parameter": 1.91, "slope_cm-1_per_GPa": 6.1, "kinetic_energy_and_motion": "Sc 74%, Te 26%; stretches Sc–Te"}, {"frequency_cm-1": 218, "symmetry": "B2u", "allowed_in": "neither Raman nor infrared", "gruneisen_parameter": 2.09, "slope_cm-1_per_GPa": 6.7, "kinetic_energy_and_motion": "Sc 80%, Te 20%; stretches Sc–Te"}], "bulk_modulus_GPa": 68, "percent_change_of_axes_for_1_percent_of_volume": {"a": 0.37, "c": 0.26}}, "ground_state": {"method": "r²SCAN", "program": "dft", "energy_above_hull_meV_per_atom": 19, "magnetic_order": "none"}, "notes_on_the_results": {"notes": ["If it's really a metal, free electrons largely hide the infrared lines.", "A separate calculation of its harmonic spectrum, by frozen waves, found no imaginary mode at its own wavevectors.", "The remaining notes are on the crystal's structure and ground state.", "The crystal lies 19 meV per atom above another structure of this formula, one from the Materials Project in space group P6_3/mmc too but with its atoms arranged differently."]}, "run_times": {"this_property": ["r²SCAN relaxation in a fixed cell, 5 runs (8 atoms, 576 k-points): from 11 s (2 steps) to 15 s (3 steps) on 16 vCPUs (AMD EPYC), summing to 61 s.", "r²SCAN DFPT Γ-point phonons with their ground state, 3 runs (8 atoms, 576 k-points): 4.9 to 9.3 min each on 16 vCPUs (AMD EPYC), summing to 19 min.", "Together these used 5.4 vCPU-hours."]}}